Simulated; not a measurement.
{"formula": "NiSc7Br12", "space_group": "R-3", "property": "relaxed structure and formation energy", "method": {"name": "r²SCAN+rVV10", "program": "dft"}, "notes": ["A learned potential took the relaxation's first steps, and DFT finished it. No distortion of lower symmetry was looked for, except any that an order of spins or orbitals brings, so the crystal may be unstable against one.", "The hull is built from a list of measured and predicted phases of these elements, in the same method. Most of those were relaxed by a learned potential and then loosely by DFT, which in a few left the potential's cell as it was.", "In our tests the cohesive energies of 22 transition metals missed by 0.4 eV per atom on average, and a compound carries its elements' errors in proportion.", "A label such as Sc1 counts that element's sites, in the structure's order.", "Our list of phases has no other structure of this formula, so none was compared.", "Without a U, the gap in r²SCAN+rVV10 of a compound with moments on an open d shell can be several times too narrow.", "r²SCAN+rVV10 can choose the wrong magnetic order, or give one to a crystal that really has none."], "caution": "Some of these results are doubtful; see the notes after them.", "structure": {"cell": {"a": 13.79, "c": 9.422}, "sites": [["Ni", "3a", 0, 0, 0], ["Sc", "3b", 0, 0, 0.5], ["Sc", "18f", 0.0451, 0.1616, 0.8521], ["Br", "18f", 0.0213, 0.5861, 0.6607], ["Br", "18f", 0.0518, 0.1815, 0.3364]], "relaxed_in": "r²SCAN+rVV10", "before_relaxation": {"source": "a calculated one from the Materials Project", "space_group": "R-3", "cell": {"a": 13.947, "c": 9.521}, "sites": [["Ni", "3a", 0, 0, 0], ["Sc", "3b", 0, 0, 0.5], ["Sc", "18f", 0.0446, 0.1607, 0.8534], ["Br", "18f", 0.0229, 0.5855, 0.6599], ["Br", "18f", 0.0513, 0.1793, 0.3349]]}}, "values": {"formation_energy_eV_per_atom": -1.699, "energy_above_hull_meV_per_atom": 0, "cohesive_energy_eV_per_atom": 4.31, "band_gap_eV": 0.28, "gap_is_direct": false, "least_direct_gap_eV": 0.38, "density_g_per_cm3": 4.28, "volume_Å3_per_atom": 25.86, "magnetic_order": "ferromagnetic", "kind_of_order_is_decided_in_this_method": false, "net_moment_μB_per_formula_unit": 1.0, "dimensions_of_bonding": 3, "is_polar": false, "nearest_neighbours_Å": {"Ni–Sc": 2.43, "Sc–Br": 2.71}, "neighbours": {"Ni": "6 Sc at 2.43 Å [octahedron]", "Sc1": "6 Br at 2.71 Å [ScBr₆ octahedron]", "Sc2": "1 Ni at 2.43 Å, 5 Br at 2.71 to 2.91 Å and 4 Sc (2 at 3.42 and 2 at 3.45 Å)", "Br1": "3 Sc (1 at 2.71, 1 at 2.77 and 1 at 2.91 Å)", "Br2": "3 Sc (1 at 2.71, 1 at 2.76 and 1 at 2.78 Å)"}, "lowest_mixture_of_other_formulas": [{"formula": "NiSc6Br10", "space_group": "P-1", "share_of_atoms": 0.85, "formation_energy_eV_per_atom": -1.677, "structure_is_by_analogy": true}, {"formula": "ScBr2", "space_group": "R3m", "share_of_atoms": 0.15, "formation_energy_eV_per_atom": -1.782, "structure_is_from": "Alexandria"}], "energy_above_that_mixture_meV_per_atom": -6}, "notes_on_the_results": {"notes": ["Through its 6 Br, Sc1 shares edges with 6 Sc. Through its 5 Br, Sc2 shares edges with 2 Sc, and corners with 6 Sc (Sc–Br–Sc 77 to 175°). That count leaves out Ni.", "The formation energy is relative to ferromagnetic fcc Ni, hcp Sc (ferromagnetic in r²SCAN+rVV10, unlike the real metal; the moments lower that metal by about 40 meV per Sc atom) and solid Br₂.", "The relaxed crystal is itself among the listed phases, one from the Materials Project, and the Materials Project or the COD lists a sample in its space group.", "The magnetic order is undecided, since the lowest states are too close to rank with confidence. The spins lie 8.6 Å or more apart and hardly couple, so they would be paramagnetic at all but the lowest temperatures.", "The band gap is indirect, from the zone-boundary point k = (0, 1, 0.5) to the zone-boundary point k = (0.5, 0.5, 0). Both edges of the gap belong to the majority spin. The least direct gap within one spin lies at a point near k = (0.36, 0.48, 0.09). Here k is in the reciprocal axes of the conventional cell."], "on_the_method": {"known_error": "On compounds with a large volume per atom in our tests, it missed measured formation enthalpies by 0.06 eV per atom and volumes by 1.7% on average. Its competing phases and elements may have used any of our builds. Put on one zero, their energies agreed within 0.13 meV per atom in nine of ten, but about one magnetic run in fifty ended in another state."}}, "run_times": {"relaxation_and_ground_state": ["r²SCAN+rVV10 single point, 10 runs: from 6 s (20 atoms, 54 k-points, light settings) to 59 s (40 atoms, 64 k-points, spin-polarised) on 16 vCPUs (AMD EPYC), summing to 4.1 min.", "r²SCAN+rVV10 relaxation (20 atoms, 54 k-points, spin-polarised, 6 steps): 18 s on 16 vCPUs (AMD EPYC).", "r²SCAN+rVV10 single point, 4 runs (spin-polarised, light settings): from 11 s (20 atoms, 4×4×4 k-mesh) to 38 s (40 atoms, 32 k-points) on 16 vCPUs (AMD EPYC), summing to 99 s.", "r²SCAN+rVV10 single point with band energies, 3 runs (20 atoms, 128 k-points, spin-polarised): from 24 s (bands at 25 k-points) to 30 s (bands at 44 k-points) on 16 vCPUs (AMD EPYC), summing to 83 s.", "Together these used 2.0 vCPU-hours."]}}